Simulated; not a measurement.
{"formula": "Mg2Cd3Se5", "space_group": "I-4m2", "property": "Seebeck coefficient against doping and temperature", "of": {"carriers": "electrons"}, "method": {"name": "Boltzmann equation at a constant relaxation time, on r²SCAN's bands with spin–orbit coupling and without rVV10", "program": "The DFT code and BoltzTraP2 26.3.1", "known_error": "In our only tests with gaps over 1 eV in r²SCAN, on three oxides and TiCoSb, whose gaps reach 2.2 eV, it fell short of all 14 measured coefficients, typically by a third. Our checks add no k-points between the lines that a note describes, so a value can occasionally be off by several times what they show, above all where many bands cross near an edge, as in a supercell."}, "notes": ["Each mass is that of one parabolic band with as many electrons and the same conductivity or Seebeck coefficient.", "The values without an axis are for grains of all orientations side by side.", "While one sign of carrier conducts, the coefficient depends on how the relaxation time changes with energy, and not on its length. The second set of values has scattering in proportion to the density of states, which in doped crystals missed measurements by more, nearly always falling short, and sometimes had the wrong sign.", "The highest power factor is sought among the dopings of 10¹⁷ to 10²¹ per cm³ that give the coefficient the carriers' own sign, and leave the Fermi level within 0.5 eV of the gap.", "Doping only moves the Fermi level in the static crystal's bands, which is crude at 10²¹ per cm³. Phonon drag and polarons are left out, and whether the crystal can be so doped or so heated isn't calculated.", "The remaining notes are on the crystal's structure and ground state.", "The gap in r²SCAN+rVV10 is typically 20 to 30% too narrow, by our tests."], "caution": "Some of these results are doubtful; see the notes after them.", "values": {"net_doping_per_cm3": [1e+18, 1e+19, 1e+20, 1e+21], "seebeck_coefficient_microvolt_per_K": {"300 K": [-260, -98, -26, null], "600 K": [-351, -168, -51, null], "900 K": [-406, -217, -73, null]}, "seebeck_coefficient_with_scattering_by_density_of_states_microvolt_per_K": {"300 K": [-214, -63, -7, null], "600 K": [-298, -119, -16, null], "900 K": [-348, -161, -27, null]}, "seebeck_coefficient_by_axis_microvolt_per_K": {"a": {"300 K": [-260, -98, -26, null], "600 K": [-351, -168, -53, null], "900 K": [-407, -218, -78, null]}, "c": {"300 K": [-261, -98, -25, null], "600 K": [-351, -168, -46, null], "900 K": [-404, -214, -62, null]}}, "conductivity_over_relaxation_time_1e18_per_ohm_m_s": {"300 K": [0.17, 1.6, 12, null], "600 K": [0.16, 1.5, 11, null], "900 K": [0.15, 1.4, 11, null]}, "conductivity_over_relaxation_time_by_axis_1e18_per_ohm_m_s": {"a": {"300 K": [0.17, 1.6, 12, null], "600 K": [0.16, 1.5, 12, null], "900 K": [0.15, 1.4, 12, null]}, "c": {"300 K": [0.16, 1.5, 11, null], "600 K": [0.15, 1.4, 11, null], "900 K": [0.14, 1.3, 9.9, null]}}, "undoped_seebeck_coefficient_microvolt_per_K": {"900 K": -768}, "undoped_seebeck_coefficient_with_scattering_by_density_of_states_microvolt_per_K": {"900 K": -963}, "undoped_seebeck_coefficient_by_axis_microvolt_per_K": {"a": {"900 K": -712}, "c": {"900 K": -901}}, "undoped_conductivity_over_relaxation_time_1e18_per_ohm_m_s": {"900 K": 0.00012}, "undoped_conductivity_over_relaxation_time_by_axis_1e18_per_ohm_m_s": {"a": {"900 K": 0.00012}, "c": {"900 K": 0.0001}}, "undoped_carriers_of_each_sign_per_cm3": {"900 K": 700000000000000.0}, "fermi_level_above_the_conduction_band_bottom_eV": {"300 K": [-0.01, 0.1, 0.4, null], "600 K": [-0.08, 0.07, 0.39, null], "900 K": [-0.17, 0.03, 0.38, null]}, "conductivity_mass_in_electron_masses": {"300 K": [0.17, 0.18, 0.24, null], "600 K": [0.18, 0.19, 0.25, null], "900 K": [0.19, 0.2, 0.25, null]}, "seebeck_mass_in_electron_masses": {"300 K": [0.16, 0.16, 0.19, null], "600 K": [0.16, 0.17, 0.18, null], "900 K": [0.17, 0.17, 0.18, null]}, "highest_power_factor_over_relaxation_time_1e10_W_per_m_K2_s": {"300 K": 1.6, "600 K": 4.3, "900 K": 7.6}, "doping_at_that_power_factor_per_cm3": {"300 K": 6e+18, "600 K": 2e+19, "900 K": 3e+19}, "seebeck_coefficient_at_that_power_factor_microvolt_per_K": {"300 K": -132, "600 K": -137, "900 K": -140}, "gap_of_these_bands_eV": 1.73}, "structure": {"cell": {"a": 4.272, "c": 30.034}, "sites": [["Mg", "4e", 0, 0, 0.4008], ["Cd", "2a", 0, 0, 0], ["Cd", "4e", 0, 0, 0.1984], ["Se", "2c", 0, 0.5, 0.25], ["Se", "4f", 0, 0.5, 0.0518], ["Se", "4f", 0, 0.5, 0.6466]], "relaxed_in": "r²SCAN+rVV10", "starting_structure": "a calculated one, made by putting other elements into a structure from the Materials Project or the Crystallography Open Database and relaxing it with the learned potential PET-OMat"}, "ground_state": {"method": "r²SCAN+rVV10", "program": "dft", "energy_above_hull_meV_per_atom": 12, "magnetic_order": "none"}, "notes_on_the_results": {"notes": ["The bands have a gap of 1.73 eV, against a gap of 1.84 eV without spin–orbit coupling.", "The sums count the calculated bands' states within 1.2 eV of the band edges, with BoltzTraP2's limit on the Fermi function's argument (fd._FD_XMAX) set to 60. For the second set, our script finds the mean squared velocity at each energy in bins of 0.005 meV, on up to eight randomly shifted k-meshes.", "BoltzTraP2 interpolated the bands from 308 k-points that symmetry leaves distinct, and misses further points near the edges by about 1 meV. The crystal's lattice planes lie up to 15.0 Å apart, so each k-point near a band edge was put on a line of 16 across the zone, at right angles to those planes. As a check, the sums were repeated with lines of half as many, and with a Fourier series that is smoother from one line to the next, each time with other random shifts. That changes the given tables of Seebeck coefficients and conductivities by 1% or less, with a coefficient's size taken as at least 86 μV/K and at most 500.", "The undoped values hang on the gap, and the coefficient above all on the assumption that electrons and holes have the same relaxation time. At 900 K they hold only for a perfect crystal, since a real one's defects can outnumber so few carriers. At 300 and 600 K so few carriers cross the gap that they aren't given.", "A null Seebeck coefficient at one doping is where the Fermi level would lie over 0.5 eV beyond the gap, which wasn't calculated."]}, "run_times": {"this_property": ["r²SCAN single point, 2 runs (10 atoms): 13 s (49 k-points) and 19 s (144 k-points) on 4 vCPUs (AMD EPYC).", "r²SCAN single point with band energies, 2 runs (10 atoms, 49 k-points): 12 s (bands at 3 k-points) and 20 s (bands at 33 k-points) on 4 vCPUs (AMD EPYC).", "r²SCAN+SOC single point with band energies, 4 runs (10 atoms, 49 k-points): from 21 s (bands at 22 k-points) to 4.3 min (bands at 223 k-points) on 16 vCPUs, summing to 5.6 min.", "r²SCAN+SOC single point with band energies (10 atoms, 49 k-points, bands at 3 k-points): 37 s on 4 vCPUs (AMD EPYC).", "BoltzTraP2, band interpolation and Boltzmann transport, 3 runs (10 atoms, 20 bands): from 37 s (308 irreducible k-points) to 40 s (176 irreducible k-points) on 4 vCPUs (Intel Xeon), summing to 1.9 min.", "Together these used 1.7 vCPU-hours."]}}